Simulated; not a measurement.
{"formula": "GdDyCu2O4", "space_group": "P-3m1", "property": "relaxed structure and formation energy", "method": {"name": "r²SCAN", "program": "our DFT code", "known_error": "On compounds of trivalent lanthanides with 4f in the core in our tests, it missed measured volumes by 1.5% and five formation enthalpies by 0.1 eV per atom on average. Its competing phases and elements may have used any of our builds. Put on one zero, their energies agreed within 0.13 meV per atom in nine of ten, but about one magnetic run in fifty ended in another state."}, "notes": ["A learned potential took the relaxation's first steps, and DFT finished it. No distortion of lower symmetry was looked for, except any that an order of spins or orbitals brings, so the crystal may be unstable against one.", "The hull is built from a list of measured and predicted phases of these elements, in the same method. Most of those were relaxed by a learned potential and then loosely by DFT, which in a few left the potential's cell as it was.", "A label such as O1 counts that element's sites, in the structure's order.", "Our list of phases has no other structure of this formula, so none was compared.", "Dy is calculated as trivalent, with its 4f electrons held in the core, so their moment and levels are left out. Its PAW file is pslibrary's, regenerated with an added f projector that was set by agreement with VASP.", "Holding 4f in the core leaves false steps in formation energy from one lanthanide to the next. In our tests against measurement, and relative to La₂O₃, the sesquioxides in plain r²SCAN are bound too weakly by 0.4 eV for each Pr, 0.25 for Nd and 0.1 for Sm, and too strongly by up to 0.1 for Tb to Er and 0.2 for Tm. Gd's and Lu's, with 4f in the valence, are 0.15 and 0.2 too weak on that scale. The steps are smaller in alloys. The energy above the hull mostly cancels these steps. r²SCAN binds monovalent Cu in oxides too weakly against divalent Cu and the metal, by about 0.1 eV for each Cu atom in our test against measurement. So it makes Cu₂O unstable against CuO and Cu, though the real one is stable. A frozen 4f shell overstates the lanthanides' contraction. In our r²SCAN tests against measured cells, insulators' volumes were typically 2% too large with Pr or Nd and 1 to 2% too small with Dy to Tm, against 0.5% too large with Y, La or Lu.", "Its gap is called direct or indirect in the zone of the magnetic cell, which is 4 times as large as the crystal's primitive cell and folds its bands.", "The gap in r²SCAN is usually too narrow, but the 4f levels that are left out, above all Pr's and Tb's, can really lie inside a wide gap, and make the real one narrower still.", "r²SCAN can choose the wrong magnetic order, or give one to a crystal that really has none."], "structure": {"cell": {"a": 3.57, "c": 11.332}, "sites": [["Gd", "1a", 0, 0, 0], ["Dy", "1b", 0, 0, 0.5], ["Cu", "2d", "1/3", "2/3", 0.252], ["O", "2d", "1/3", "2/3", 0.0927], ["O", "2d", "1/3", "2/3", 0.4113]], "relaxed_in": "r²SCAN", "before_relaxation": {"source": "a calculated one from the Open Quantum Materials Database", "space_group": "P-3m1", "cell": {"a": 3.521, "c": 11.45}, "sites": [["Gd", "1a", 0, 0, 0], ["Dy", "1b", 0, 0, 0.5], ["Cu", "2d", "1/3", "2/3", 0.2514], ["O", "2d", "1/3", "2/3", 0.0934], ["O", "2d", "1/3", "2/3", 0.4093]]}}, "values": {"formation_energy_eV_per_atom": -2.553, "energy_above_hull_meV_per_atom": 25, "band_gap_eV": 2.96, "gap_is_direct": false, "least_direct_gap_eV": 3.0, "density_g_per_cm3": 6.78, "volume_Å3_per_atom": 15.64, "magnetic_order_without_the_4f_moments_of_Dy": "antiferromagnetic", "kind_of_order_is_decided_in_this_method": true, "net_moment_without_the_4f_moments_of_Dy_μB_per_formula_unit": 0.0, "dimensions_of_bonding": 3, "is_polar": false, "nearest_neighbours_Å": {"Cu–O": 1.81, "Dy–O": 2.29, "Gd–O": 2.31}, "neighbours": {"Gd": "6 O at 2.31 Å [GdO₆ octahedron, angles 79 to 101°]", "Dy": "6 O at 2.29 Å [DyO₆ octahedron, angles 78 to 102°]", "Cu": "2 O at 1.81 Å (180° apart)", "O1": "1 Cu at 1.81 Å and 3 Gd at 2.31 Å", "O2": "1 Cu at 1.81 Å and 3 Dy at 2.29 Å"}, "shortest_distances_of_other_pairs_Å": {"Dy–Cu": 3.49, "Gd–Cu": 3.52, "Gd–Gd": 3.57, "Dy–Dy": 3.57, "Cu–Cu": 3.57}, "lowest_mixture_of_other_formulas": [{"formula": "Gd7DyO12", "space_group": "I2_12_12_1", "share_of_atoms": 0.357, "formation_energy_eV_per_atom": -3.744, "structure_is_by_analogy": true}, {"formula": "Dy2O3", "space_group": "Ia-3", "share_of_atoms": 0.268, "formation_energy_eV_per_atom": -3.911, "structure_is_from": "the Materials Project"}, {"formula": "CuO", "space_group": "C2/c", "share_of_atoms": 0.25, "formation_energy_eV_per_atom": -0.771, "structure_is_from": "the Materials Project"}, {"formula": "Cu", "share_of_atoms": 0.125}], "energy_above_that_mixture_meV_per_atom": 25}, "notes_on_the_results": {"notes": ["Through its 6 O, Gd shares edges with 6 Gd. Through its 6 O, Dy shares edges with 6 Dy. That count leaves out Cu.", "The formation energy is relative to ferromagnetic hcp Gd, hcp Dy (taken without spin, though weak 5d moments would lower that metal by about 20 meV per atom in r²SCAN with 4f frozen), fcc Cu and O₂ molecules."]}, "run_times": {"relaxation_and_ground_state": ["The learned potential PET-OMat, first guess at the structure, which DFT may not use (8 atoms): 10 s on 4 vCPUs (AMD EPYC).", "Our DFT code, r²SCAN single point, 8 runs (spin-polarised): from 10 s (8 atoms, 96 k-points, light settings) to 28 s (8 atoms, 576 k-points) on 4 vCPUs (Intel Xeon), summing to 2.3 min.", "Our DFT code, r²SCAN single point, 4 runs (spin-polarised): from 15 s (32 atoms, 24 k-points, light settings) to 1.7 min (32 atoms, 144 k-points) on 16 vCPUs (Intel Xeon), summing to 3.1 min.", "Our DFT code, r²SCAN relaxation (8 atoms, 98 k-points, spin-polarised, 5 steps): 15 s on 4 vCPUs (Intel Xeon).", "Our DFT code, r²SCAN single point with band energies, 3 runs (32 atoms, 144 k-points, spin-polarised): from 2.7 min (bands at 17 k-points) to 4.8 min (bands at 81 k-points) on 16 vCPUs (Intel Xeon), summing to 10 min.", "Together these used 3.8 vCPU-hours."]}}